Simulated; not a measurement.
{"material": "Y5Ir2", "space_group": "C2/c (15)", "method": "Plane-wave PAW DFT in our DFT code, on a perfect, fully ordered crystal, which may really be disordered, or stable only at another pressure or temperature. The main method, r²SCAN, relaxed it at 0 K within its space group, and searched its primitive cell for a lower electronic or magnetic state. Its Fermi surface is in r²SCAN, PBEsol, LAK (the meta-GGA of Lebeda, Aschebrock and Kümmel), HSE06 and r²SCAN with spin–orbit coupling, all from that structure and any moments, with no further search. Spin–orbit coupling is left out unless it's named. The interpolated bands were cut into sheets at a row of energies, for a thermal mean at 295 K, and Chambers's formula was summed over the electrons' semiclassical orbits on them, without magnetic breakdown. Except in any section on phonons, the scattering isn't calculated. Every state is assumed to have either the same mean free path λ or the same relaxation time, whose size then cancels from the weak-field Hall coefficient. In r²SCAN, PBEsol, LAK, HSE06 and r²SCAN with spin–orbit coupling the sheets are the program's coarser ones, since the run with the usual ones failed. The Hall tensors for assumed scattering in r²SCAN, PBEsol, LAK, HSE06 and r²SCAN with spin–orbit coupling, at 295 K, and any bands' parts of them, come instead from further runs, in which our own code summed the weak-field limit of Chambers's formula over the sheets' triangles, with no orbits. Those sheets were cut at the usual accuracy.", "definitions": "The Hall tensor R is that of E = (R B) × J, and is negative for electrons. Its mean is a third of its trace. The Hall density is 1/|eR|, from that mean, and counts the carriers only for a single round pocket. ρλ is the resistivity times an equal path, and its mean is that of the mean conductivity. The Hall mobility is the size of the mean R over the mean resistivity, so in an anisotropic metal it mixes directions. It's left out where the anisotropy is extreme, or puts it above the mobility for every choice of axes. The ballistic conductance is per area of the named plane. x lies along a, y in the plane of a and b, and z at right angles to both.", "tests": "Our tests, as shares of a Hall tensor's largest component (or of 0.5e-10 m³/C, if that is more), for assumed scattering: in the main method, finer meshes and sheets moved about 4,000 metals' tensors at 0 K by a median 0.3%, about one in 100 by over 10%, and the worst by 56%. Our own sum over the triangles stands in for the orbits where the usual sheets failed, where ρλ differs over tenfold between directions, or where the tensors at 0 and 295 K lie very far apart. In PBEsol, VASP with BoltzTraP2 repeated 131 cells of up to 8 atoms within a median 2.5% for equal paths and 5% for equal times, though a tenth were over about 20% off, and the worst 73%. The finer settings moved the mean transverse magnetoresistance at 100 T nm by a median 0.3% of itself and up to 20%, where it's over 0.001%. HSE06's k-mesh is twice as coarse as the others', and neither it nor the phonons' meshes were tested.", "lab_check": "Our Hall coefficients missed their lab check, which was fixed beforehand for equal paths. In 15 nonmagnetic compounds at room temperature, two of them silicides and none an aluminide, the main method's differed from the measured ones by a median 59%, with one sign wrong, and 5 of 14 elements' signs were wrong too. For equal times the compounds' differed by 57%, with no sign wrong. With the phonons' own scattering they differed by 39%, with no sign wrong, in the 14 that gave a value. Most of the measurements are of films or were read off figures, and three doubtful ones were left out. Other studies of three of our worst misses, which we looked for only afterwards, differ from those used by up to tenfold and lie nearer to ours, so these figures may overstate our errors up to twofold.", "series": ["The Ir–Y system: Hall coefficients"], "doubts": ["Some of these results are doubtful; see the notes after them."], "with_the_phonons'_scattering": "Its phonons weren't calculated, so its stability is unchecked too.", "Hall_coefficient_at_295_K_for_assumed_scattering_1e-10_m3_C": {"r²SCAN": {"equal_mean_free_paths": {"xx": 0.291, "xz": 2.32, "yy": -7.22, "zx": 3.78, "zz": -0.496, "mean": -2.48}, "equal_relaxation_times": {"xx": -1.14, "xz": 1.33, "yy": -9.43, "zx": 2.75, "zz": -4.26, "mean": -4.94}}, "PBEsol": {"equal_mean_free_paths": {"xx": -0.408, "xz": 1.1, "yy": -5.66, "zx": 1.45, "zz": -0.994, "mean": -2.35}, "equal_relaxation_times": {"xx": -1.81, "xz": 0.652, "yy": -7.08, "zx": 1.07, "zz": -4.25, "mean": -4.38}}, "LAK": {"equal_mean_free_paths": {"xx": 1.74, "xz": 1.26, "yy": -7.13, "zx": 3.18, "zz": -3.91, "mean": -3.1}, "equal_relaxation_times": {"xx": -0.156, "xz": 1.54, "yy": -8.43, "zx": 4.1, "zz": -6.59, "mean": -5.06}}, "HSE06": {"equal_mean_free_paths": {"xx": 4.98, "xz": -1.0, "yy": -6.97, "zx": -0.14, "zz": -1.84, "mean": -1.28}, "equal_relaxation_times": {"xx": 3.02, "xz": 0.073, "yy": -9.24, "zx": 2.01, "zz": -4.41, "mean": -3.54}}, "r²SCAN with spin–orbit coupling": {"equal_mean_free_paths": {"xx": -1.11, "xz": -0.368, "yy": 2.51, "zx": -0.392, "zz": -3.04, "mean": -0.547}, "equal_relaxation_times": {"xx": -2.96, "xz": -1.51, "yy": -3.61, "zx": -1.98, "zz": -4.44, "mean": -3.67}}}, "its_mean_for_equal_paths": {"sign": "All 5 methods with a value have it negative, though they share that assumption.", "range_across_methods_1e-10_m3_C": 2.55, "as_percent_of_their_mean_size": 130.0}, "from_that_mean": {"r²SCAN": {"sign": "as of electrons", "Hall_density_1e22_per_cm3": 2.52, "Hall_density_per_atom": 0.666, "Hall_mobility_for_each_nm_of_path_cm2_V_s": 0.799}, "PBEsol": {"sign": "as of electrons", "Hall_density_1e22_per_cm3": 2.65, "Hall_density_per_atom": 0.7, "Hall_mobility_for_each_nm_of_path_cm2_V_s": 0.855}, "LAK": {"sign": "as of electrons", "Hall_density_1e22_per_cm3": 2.01, "Hall_density_per_atom": 0.532, "Hall_mobility_for_each_nm_of_path_cm2_V_s": 0.924}, "HSE06": {"sign": "as of electrons", "Hall_density_1e22_per_cm3": 4.89, "Hall_density_per_atom": 1.29, "Hall_mobility_for_each_nm_of_path_cm2_V_s": 0.337}, "r²SCAN with spin–orbit coupling": {"sign": "as of electrons", "Hall_density_1e22_per_cm3": 11.4, "Hall_density_per_atom": 3.01, "Hall_mobility_for_each_nm_of_path_cm2_V_s": 0.116}}, "by_band_in_r²SCAN_for_equal_paths": {"about": "The bands near the Fermi level, upwards in energy, but for those with next to no part. Two that a screw axis sticks together on a face of the zone count as one.", "bands": [{"percent_of_the_conductivity": 0.7, "part_of_the_mean_Hall_coefficient_1e-10_m3_C": 0.485}, {"percent_of_the_conductivity": 49.4, "part_of_the_mean_Hall_coefficient_1e-10_m3_C": 10.5}, {"percent_of_the_conductivity": 41.8, "part_of_the_mean_Hall_coefficient_1e-10_m3_C": -8.7}, {"percent_of_the_conductivity": 7.5, "part_of_the_mean_Hall_coefficient_1e-10_m3_C": -4.23}, {"percent_of_the_conductivity": 0.5, "part_of_the_mean_Hall_coefficient_1e-10_m3_C": -0.518}, {"percent_of_the_conductivity": 0.0, "part_of_the_mean_Hall_coefficient_1e-10_m3_C": -0.008}]}, "magnetoresistance": {"about": "The rise of the resistivity in a field, in % and to no finer than 0.001, for equal paths. It depends only on the field times the path. A mean is over fields and currents along x, y and z. These values have no lab check.", "transverse_mean": {"r²SCAN": {"100 T nm": 5.3, "1000 T nm": 110.0}, "PBEsol": {"100 T nm": 5.7, "1000 T nm": 110.0}, "LAK": {"100 T nm": 5.1, "1000 T nm": 110.0}, "HSE06": {"100 T nm": 4.5, "1000 T nm": 98.0}, "r²SCAN with spin–orbit coupling": {"100 T nm": 4.0, "1000 T nm": 110.0}}, "longitudinal_mean": {"r²SCAN": {"100 T nm": 2.6, "1000 T nm": 40.0}, "PBEsol": {"100 T nm": 3.0, "1000 T nm": 43.0}, "LAK": {"100 T nm": 2.5, "1000 T nm": 38.0}, "HSE06": {"100 T nm": 2.2, "1000 T nm": 35.0}, "r²SCAN with spin–orbit coupling": {"100 T nm": 1.9, "1000 T nm": 37.0}}, "in_r²SCAN_at_100_T_nm": {"field along x": {"current along x": 3.2, "current along y": 4.5, "current along z": 5.7}, "field along y": {"current along x": 5.4, "current along y": 2.4, "current along z": 4.7}, "field along z": {"current along x": 5.8, "current along y": 5.7, "current along z": 2.3}}}, "Fermi_surface": {"r²SCAN": {"rho_lambda_1e-16_ohm_m2": {"xx": 38.8, "xz": -2.83, "yy": 33.8, "zx": -2.83, "zz": 24.5, "mean": 31.0}, "mean_speed_1e5_m_s": 2.11, "ballistic_conductance_1e15_S_m2": {"(001)": 0.278, "(100)": 0.211, "(010)": 0.225, "(110)": 0.227, "(101)": 0.282, "(011)": 0.255, "(111)": 0.26}}, "PBEsol": {"rho_lambda_1e-16_ohm_m2": {"xx": 32.1, "xz": -1.66, "yy": 26.3, "zx": -1.66, "zz": 25.2, "mean": 27.5}, "mean_speed_1e5_m_s": 1.98, "ballistic_conductance_1e15_S_m2": {"(001)": 0.282, "(100)": 0.245, "(010)": 0.274, "(110)": 0.274, "(101)": 0.285, "(011)": 0.286, "(111)": 0.288}}, "LAK": {"rho_lambda_1e-16_ohm_m2": {"xx": 44.0, "xz": -4.1, "yy": 39.2, "zx": -4.1, "zz": 24.9, "mean": 33.6}, "mean_speed_1e5_m_s": 2.1, "ballistic_conductance_1e15_S_m2": {"(001)": 0.269, "(100)": 0.192, "(010)": 0.199, "(110)": 0.201, "(101)": 0.274, "(011)": 0.237, "(111)": 0.243}}, "HSE06": {"rho_lambda_1e-16_ohm_m2": {"xx": 51.3, "xz": -6.91, "yy": 49.3, "zx": -6.91, "zz": 26.8, "mean": 37.9}, "mean_speed_1e5_m_s": 2.47, "ballistic_conductance_1e15_S_m2": {"(001)": 0.252, "(100)": 0.172, "(010)": 0.167, "(110)": 0.17, "(101)": 0.259, "(011)": 0.208, "(111)": 0.217}}, "r²SCAN with spin–orbit coupling": {"rho_lambda_1e-16_ohm_m2": {"xx": 55.4, "xz": -1.41, "yy": 43.3, "zx": -1.41, "zz": 44.9, "mean": 47.3}, "mean_speed_1e5_m_s": 1.56, "ballistic_conductance_1e15_S_m2": {"(001)": 0.162, "(100)": 0.14, "(010)": 0.166, "(110)": 0.165, "(101)": 0.161, "(011)": 0.165, "(111)": 0.165}}}, "at_0_K": {"Hall_coefficient_1e-10_m3_C": {"r²SCAN": {"equal_mean_free_paths": {"xx": 8.45, "xz": 4.12, "yy": 0.711, "zx": 6.45, "zz": 15.5, "mean": 8.23}, "equal_relaxation_times": {"xx": 2.2, "xz": 2.28, "yy": -8.45, "zx": 4.5, "zz": 2.27, "mean": -1.32}}, "r²SCAN with spin–orbit coupling": {"equal_mean_free_paths": {"xx": 8.54, "xz": -1.61, "yy": 24.9, "zx": -2.21, "zz": 9.59, "mean": 14.4}, "equal_relaxation_times": {"xx": 1.47, "xz": -3.54, "yy": 8.44, "zx": -5.06, "zz": 8.17, "mean": 6.03}}}, "largest_change_of_a_component_with_finer_meshes_and_sheets_in_r²SCAN": {"equal_mean_free_paths": {"1e-10_m3_C": 0.026, "percent_of_the_largest_component": 0.2}, "equal_relaxation_times": {"1e-10_m3_C": 0.025, "percent_of_the_largest_component": 0.3}}}, "copper_calculated_likewise": {"Hall_coefficient_at_295_K_1e-10_m3_C": {"with_the_phonons'_scattering": {"r²SCAN": -0.399, "PBEsol": -0.389, "RPBE": -0.477}, "equal_mean_free_paths": {"r²SCAN": -0.357, "PBEsol": -0.358, "LAK": -0.35, "HSE06": -0.375}, "equal_relaxation_times": {"r²SCAN": -0.452, "PBEsol": -0.453, "LAK": -0.444, "HSE06": -0.472}}, "transverse_magnetoresistance_at_100_T_nm_percent": {"r²SCAN": 0.027, "PBEsol": 0.027, "LAK": 0.027, "HSE06": 0.028}}, "structure_in_r²SCAN": {"conventional_cell": {"lengths_A": [15.7929, 6.5401, 7.2104], "angles_deg": [90.0, 96.78, 90.0]}, "primitive_vectors_A": [[7.8965, -3.2701, 0.0], [7.8965, 3.2701, 0.0], [-0.8519, 0.0, 7.1599]], "fractional_sites": [["Y", 0.9309, 0.0691, 0.25], ["Y", 0.0691, 0.9309, 0.75], ["Y", 0.7082, 0.476, 0.916], ["Y", 0.524, 0.2918, 0.584], ["Y", 0.2918, 0.524, 0.084], ["Y", 0.476, 0.7082, 0.416], ["Y", 0.1533, 0.2846, 0.32], ["Y", 0.7154, 0.8467, 0.18], ["Y", 0.8467, 0.7154, 0.68], ["Y", 0.2846, 0.1533, 0.82], ["Ir", 0.8921, 0.3273, 0.574], ["Ir", 0.6727, 0.1079, 0.926], ["Ir", 0.1079, 0.6727, 0.426], ["Ir", 0.3273, 0.8921, 0.074]]}, "notes_on_the_results": {"doubts": ["In HSE06 the program warned of a possible lower state, with a gap or unpaired spins, though true metals can get that warning too. None was searched for.", "For a field along at least one axis, the Hall coefficient's sign depends on the scattering.", "In r²SCAN its bands' parts of the mean Hall coefficient for equal paths nearly cancel, so unequal scattering could change even its sign.", "In r²SCAN with spin–orbit coupling the Hall tensor's terms change sharply with energy, which our row of energies may not resolve, so at 295 K it may be 10% off or more."]}, "run_times": ["r²SCAN relaxation of the crystal, with a search for lower electronic states, in our DFT code (14 atoms): 1,448 s on 32 vCPUs (Intel Xeon).", "r²SCAN Fermi sheets at 295 K, with their orbits in a magnetic field, in our DFT code, in which at least one calculation stopped for want of memory: 256 s on 16 vCPUs (Intel Xeon).", "r²SCAN Fermi sheets at 295 K, with their orbits in a magnetic field, in our DFT code (14 atoms): 380 s on 16 vCPUs (Intel Xeon).", "r²SCAN Fermi sheets at 0 K, with their orbits in a magnetic field, in our DFT code, 2 runs (14 atoms): 86 to 244 s each on 16 vCPUs (AMD EPYC, Intel Xeon).", "PBEsol Fermi sheets at 295 K, with their orbits in a magnetic field, in our DFT code, in which at least one calculation stopped for want of memory: 354 s on 16 vCPUs (Intel Xeon).", "PBEsol Fermi sheets at 295 K, with their orbits in a magnetic field, in our DFT code (14 atoms): 324 s on 16 vCPUs (Intel Xeon).", "LAK Fermi sheets at 295 K, with their orbits in a magnetic field, in our DFT code, in which at least one calculation stopped for want of memory: 478 s on 16 vCPUs (Intel Xeon).", "LAK Fermi sheets at 295 K, with their orbits in a magnetic field, in our DFT code (14 atoms): 347 s on 16 vCPUs (Intel Xeon).", "HSE06 Fermi sheets at 295 K, with their orbits in a magnetic field, in our DFT code, in which at least one calculation stopped for want of memory: 581 s on 16 vCPUs (Intel Xeon).", "HSE06 Fermi sheets at 295 K, with their orbits in a magnetic field, in our DFT code (14 atoms): 394 s on 16 vCPUs (Intel Xeon).", "r²SCAN with spin–orbit coupling Fermi sheets at 295 K, with their orbits in a magnetic field, in our DFT code, in which at least one calculation stopped for want of memory: 964 s on 16 vCPUs (Intel Xeon).", "r²SCAN with spin–orbit coupling Fermi sheets at 295 K, with their orbits in a magnetic field, in our DFT code (14 atoms): 319 s on 16 vCPUs (Intel Xeon).", "r²SCAN with spin–orbit coupling Fermi sheets at 0 K, with their orbits in a magnetic field, in our DFT code (14 atoms): 875 s on 16 vCPUs (Intel Xeon).", "r²SCAN Fermi sheets at 295 K, for the sum over their triangles, in our DFT code, in which at least one calculation stopped for want of memory: 325 s on 16 vCPUs (Intel Xeon).", "r²SCAN Fermi sheets at 295 K, for the sum over their triangles, in our DFT code (14 atoms): 380 s on 32 vCPUs (AMD EPYC).", "PBEsol Fermi sheets at 295 K, for the sum over their triangles, in our DFT code, in which at least one calculation stopped for want of memory: 188 s on 16 vCPUs (Intel Xeon).", "PBEsol Fermi sheets at 295 K, for the sum over their triangles, in our DFT code (14 atoms): 1,165 s on 32 vCPUs (Intel Xeon).", "LAK Fermi sheets at 295 K, for the sum over their triangles, in our DFT code (14 atoms): 1,974 s on 16 vCPUs (Intel Xeon).", "HSE06 Fermi sheets at 295 K, for the sum over their triangles, in our DFT code (14 atoms): 1,074 s on 16 vCPUs (AMD EPYC).", "r²SCAN with spin–orbit coupling Fermi sheets at 295 K, for the sum over their triangles, in our DFT code, in which at least one calculation stopped for want of memory: 214 s on 16 vCPUs (AMD EPYC).", "r²SCAN with spin–orbit coupling Fermi sheets at 295 K, for the sum over their triangles, in our DFT code (14 atoms): 820 s on 32 vCPUs (AMD EPYC)."]}